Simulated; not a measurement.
{"formula": "Ru2ZrSi", "space_group": "Fm-3m", "property": "large polarons", "method": {"name": "r²SCAN, by Fröhlich's model and Feynman's solution of it, from the band masses, the Born charges and the vibrations at Γ", "program": "dft", "known_error": "In our tests on six simple semiconductors and halides, the electrons' coupling lay within 20% of the value that follows from measurements in five (listed by Devreese, arXiv:cond-mat/0004497) and was half of it in CuCl (whose measured phonon we took from memory), and holes, edges of d or f bands and compounds of Pb, Bi or Po weren't tested."}, "notes": ["Masses are in electron masses, at the polar phonons' energy from each band edge, and α is the Fröhlich coupling. The model leaves out short-range forces, which can trap a carrier whatever its α.", "The remaining notes are on the crystal's structure and ground state.", "In an intermetallic compound, boride, carbide or silicide of a transition metal, the gap in r²SCAN can be too wide as well as too narrow."], "caution": "Some of these results are doubtful; see the notes after them.", "structure": {"cell": {"a": 6.176}, "sites": [["Ru", "8c", 0.25, 0.25, 0.25], ["Zr", "4a", 0, 0, 0], ["Si", "4b", 0.5, 0.5, 0.5]], "relaxed_in": "r²SCAN", "starting_structure": "a calculated one from the Materials Project"}, "values": {"electron_frohlich_coupling": 0.297, "electron_polaron_binding_meV": 12, "electron_polaron_mass_m_e": 0.66, "hole_frohlich_coupling": 0.149, "hole_polaron_binding_meV": 5.8, "hole_polaron_mass_m_e": 0.17, "mean_longitudinal_polar_phonon_meV": 39}, "ground_state": {"method": "r²SCAN", "program": "dft", "energy_above_hull_meV_per_atom": 0, "magnetic_order": "none"}, "notes_on_the_results": {"notes": ["ε∞ is 27.45 and ε₀ is 57.1, and 1/ε∞ − 1/ε₀, as a mean over directions, is 0.0189. The longitudinal polar modes that screen most lie at about 39 meV.", "Electrons, at X: the conductivity mass is 0.62, and α uses ⟨√m⟩² = 0.70. Summed over the polar modes, α is 0.30, and with a mean phonon of 39 meV the length √(ħ/2mω) is 11.8 Å. The polaron is bound by 11.6 meV, and its mass is 0.66. With the band's anisotropy, the coupling adds to the polaron's mass, to first order, as α = 0.43 would in a round band. By direction and band, the masses run from about 0.30 to 20 or more, so one mass stands for them only roughly. At 0.51 Å⁻¹ from this edge the band is still within 0.05 eV of it, so these carriers' values are rough.", "Holes, at Γ: the conductivity mass is 0.17, and α uses ⟨√m⟩² = 0.18, over 3 bands. Summed over the polar modes, α is 0.15, and with a mean phonon of 39 meV the length √(ħ/2mω) is 23.6 Å. The polaron is bound by 5.8 meV, and its mass is 0.17. By direction and band, the masses run from about 0.070 to 0.34 or more, so one mass stands for them only roughly.", "Each band within 0.12 eV of an edge is calculated out to 0.4 Å⁻¹ from it, and interpolated smoothly between the calculated directions. The conductivity mass is from the carriers' mean squared speed in those bands, by Boltzmann's weights. Their kT is set to two fifths of the phonons' energy, so that a parabolic band's current would be carried at that energy.", "For the coupling and the range of masses, a band is taken as a parabola in each direction, which understates α and the polaron's mass where it flattens further out. Where it doesn't reach the phonons' energy, the parabola is fitted where it comes nearest to that, and is rough. In the coupling, a split-off band counts by its Boltzmann factor at 300 K, or is left out if it's over 0.04 eV away and flat in some direction. A polaron's mass is the conductivity mass times the factor that Feynman's whole solution gives for the ellipsoid that best fits its band.", "With so narrow a calculated gap, ε∞ and a light band's mass can be far off, and the polarons' values with them."]}, "run_times": {"this_property": ["r²SCAN DFPT Γ-point phonons, permittivity and Born charges with their ground state (4 atoms, 9×9×9 k-mesh, 14×14×14 k-mesh for the density and further k-points of its own for the field's response): 43 s on 4 vCPUs (AMD EPYC).", "r²SCAN single point with band energies, 3 runs (4 atoms, 7×7×7 k-mesh): from 5 s (bands at 56 k-points) to 12 s (bands at 169 k-points) on 4 vCPUs, summing to 22 s.", "Together these used 4.3 vCPU-minutes."]}}